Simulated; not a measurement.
{"formula": "Ga4As3P", "space_group": "P-43m", "property": "Seebeck coefficient against doping and temperature", "of": {"carriers": "electrons"}, "method": {"name": "Boltzmann equation at a constant relaxation time, on r²SCAN's bands with spin–orbit coupling", "program": "The DFT code and BoltzTraP2 26.3.1"}, "notes": ["BoltzTraP2 interpolated the bands from 142 k-points that symmetry leaves distinct, and misses further points near the edges by about 2 meV.", "Each mass is that of one parabolic band with as many electrons and the same conductivity or Seebeck coefficient.", "While one sign of carrier conducts, the coefficient depends on how the relaxation time changes with energy, and not on its length. The second set of values has scattering in proportion to the density of states, which in doped crystals missed measurements by more, nearly always falling short, and sometimes had the wrong sign.", "Doping only moves the Fermi level in the static crystal's bands, which is crude at 10²¹ per cm³. Phonon drag and polarons are left out, and whether the crystal can be so doped or so heated isn't calculated.", "The remaining notes are on the crystal's structure and ground state.", "The gap in r²SCAN is typically 20 to 30% too narrow, by our tests."], "caution": "Some of these results are doubtful; see the notes after them.", "values": {"net_doping_per_cm3": [1e+18, 1e+19, 1e+20, 1e+21], "seebeck_coefficient_microvolt_per_K": {"300 K": [-176, -100, -87, null], "600 K": [-356, -232, -161, null], "900 K": [-528, -354, -224, null]}, "seebeck_coefficient_with_scattering_by_density_of_states_microvolt_per_K": {"300 K": [-121, 12, -3, null], "600 K": [-216, -53, 28, null], "900 K": [-315, -132, -1, null]}, "conductivity_over_relaxation_time_1e18_per_ohm_m_s": {"300 K": [0.34, 2.5, 16, null], "600 K": [0.25, 2.0, 15, null], "900 K": [0.17, 1.6, 13, null]}, "undoped_seebeck_coefficient_microvolt_per_K": {"900 K": -405}, "undoped_seebeck_coefficient_with_scattering_by_density_of_states_microvolt_per_K": {"900 K": -648}, "undoped_conductivity_over_relaxation_time_1e18_per_ohm_m_s": {"900 K": 0.0032}, "undoped_carriers_of_each_sign_per_cm3": {"900 K": 1.4e+16}, "fermi_level_above_the_conduction_band_bottom_eV": {"300 K": [0.03, 0.17, 0.3, null], "600 K": [-0.04, 0.1, 0.27, null], "900 K": [-0.18, 0.01, 0.22, null]}, "conductivity_mass_in_electron_masses": {"300 K": [0.083, 0.11, 0.18, null], "600 K": [0.11, 0.14, 0.19, null], "900 K": [0.17, 0.18, 0.22, null]}, "seebeck_mass_in_electron_masses": {"300 K": [0.077, 0.17, 0.66, null], "600 K": [0.17, 0.29, 0.73, null], "900 K": [0.44, 0.52, 0.85, null]}, "highest_power_factor_over_relaxation_time_1e10_W_per_m_K2_s": {"300 K": 17, "600 K": 59, "900 K": 120}, "doping_at_that_power_factor_per_cm3": {"300 K": 6e+20, "600 K": 8e+20, "900 K": 1e+21}, "seebeck_coefficient_at_that_power_factor_microvolt_per_K": {"300 K": -50, "600 K": -83, "900 K": -113}, "with_a_coefficient_of_at_least_100_microvolt_per_K": {"highest_power_factor_over_relaxation_time_1e10_W_per_m_K2_s": {"300 K": 11, "600 K": 56}, "doping_at_that_power_factor_per_cm3": {"300 K": 6e+19, "600 K": 5e+20}, "seebeck_coefficient_at_that_power_factor_microvolt_per_K": {"300 K": -100, "600 K": -101}}, "gap_of_these_bands_eV": 1.19}, "structure": {"cell": {"a": 5.611}, "sites": [["Ga", "4e", 0.2457, 0.2457, 0.2457], ["As", "3c", 0, 0.5, 0.5], ["P", "1a", 0, 0, 0]], "relaxed_in": "r²SCAN", "starting_structure": "an ordered model of a disordered alloy, made by putting other elements into a structure from the Materials Project or the Crystallography Open Database and relaxing it with the learned potential PET-OMat"}, "ground_state": {"method": "r²SCAN", "program": "dft", "energy_above_hull_meV_per_atom": 5, "magnetic_order": "none"}, "notes_on_the_results": {"notes": ["The bands have a gap of 1.19 eV, against a gap of 1.28 eV without spin–orbit coupling.", "Within 0.3 eV of their bottom, the conduction bands have minima at Γ (one valley), at R (one valley, shared by 3 bands, 0.21 eV higher) and at R (one valley, 0.25 eV higher). Valleys with a barrier of under 15 meV between them count as one.", "The undoped values hang on the gap, and the coefficient above all on the assumption that electrons and holes have the same relaxation time. At 900 K they hold only for a perfect crystal, since a real one's defects can outnumber so few carriers. At 300 and 600 K the gap is too wide for the sums to give them.", "A null Seebeck coefficient at one doping is where the Fermi level would lie over 0.5 eV beyond the gap, which wasn't calculated.", "The highest power factor is sought among the dopings of 10¹⁷ to 10²¹ per cm³ that give the coefficient the carriers' own sign, and leave the Fermi level within 0.5 eV of the gap. At 600 and 900 K it is still rising at one of those limits. At 300 and 600 K its coefficient is under 100 μV/K in size, so the carriers' own conduction of heat would leave a poor thermoelectric."], "on_the_method": {"known_error": "In our only tests with gaps over 1 eV in r²SCAN, on three oxides and TiCoSb, whose gaps reach 2.2 eV, it fell short of all 14 measured coefficients, typically by a third."}}, "run_times": {"this_property": ["r²SCAN+SOC single point with band energies, 2 runs (8 atoms, 54 k-points): 28 s (bands at 20 k-points) and 32 s (bands at 19 k-points) on 4 vCPUs (Intel Xeon).", "r²SCAN+SOC single point with band energies, 2 runs (8 atoms, 54 k-points): 16 s (bands at 65 k-points) and 19 s (bands at 70 k-points) on 16 vCPUs (AMD EPYC).", "BoltzTraP2, band interpolation and Boltzmann transport (8 atoms, 22 bands, 142 irreducible k-points): 12 s on 4 vCPUs (AMD EPYC).", "BoltzTraP2, band interpolation and search for valleys (8 atoms, 22 bands, 142 irreducible k-points): 13 s on 4 vCPUs (AMD EPYC).", "Together these used 15 vCPU-minutes."]}}